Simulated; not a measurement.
{"formula": "PdPb2", "space_group": "I4/mcm", "property": "sound speeds, the Debye temperature, and rough estimates of the thermal conductivity", "method": {"name": "Christoffel's equation for sound, starting from the crystal as relaxed in PBEsol", "program": "dft", "run_in": "PBEsol", "by_quantity": ["Debye temperature, longitudinal speed of sound, transverse speed of sound: PBEsol, from the elastic constants"], "in_general": "The elastic constants, from strained cells in the ground state's own method, give the speeds and the Debye temperature. Cahill's model gives the conductivity of a glass, and Slack's formula a rough one for the crystal, with no scattering calculated and the anharmonicity guessed from Poisson's ratio. In our test on 51 measured crystals, with r²SCAN's elastic constants, Slack's was typically off by a factor of 2.6, either way. The ground state's own program gives the stresses. Our own scripts fit the elastic constants to them, and apply the published formulas."}, "values": {"longitudinal_sound_speed_of_a_polycrystal_in_km/s": 2.96, "shear_sound_speed_of_a_polycrystal_in_km/s": 1.32, "Debye_mean_of_the_sound_speeds_in_km/s": 1.48, "highest_sound_speed_in_any_direction_in_km/s": 3.11, "lowest_sound_speed_in_any_direction_in_km/s": 1.1, "acoustic_impedance_of_a_polycrystal_in_MRayl": 37.2, "Debye_temperature_from_the_elastic_constants_in_K": 156, "least_lattice_thermal_conductivity_at_300_K_by_Cahill's_model_in_W/(m_K)": 0.38, "lattice_thermal_conductivity_at_300_K_by_Slack's_formula_in_W/(m_K)": null}, "structure": {"cell": {"a": 6.874, "c": 5.819}, "sites": [["Pd", "4a", 0, 0, 0.25], ["Pb", "8h", 0.1631, 0.6631, 0]], "relaxed_in": "PBEsol", "starting_structure": "a measured one from the Crystallography Open Database"}, "notes_on_the_results": {"notes": ["Sound, from the elastic constants by the DFT code's PBEsol: in a polycrystal 2.96 km/s lengthwise and 1.32 in shear, from a bulk modulus of 80.5 GPa, a shear modulus of 22.1 GPa and a density of 12.58 g/cm³. Its acoustic impedance is 37.2 MRayl.", "The three waves' speeds in km/s are 3.11, 1.41 and 1.10 along a; 3.07, 1.10 and 1.10 along c. Over all directions they range from 1.10 to 3.11.", "Debye temperature: 156 K, from a mean speed of 1.48 km/s, which is over the single crystal's directions and weights the slowest waves most.", "Cahill's model gives 0.38 W/(m K) at 300 K for the conductivity that its lattice would have as a glass, which is roughly the least that it could have.", "In PBEsol it is a metal, whose electrons carry and scatter heat, so Slack's estimate is left out."]}, "run_times": {"this_calculation": ["PBEsol relaxation in a fixed cell for the elastic constants, 4 runs (6 atoms, 12×12×12 k-mesh): from 13 s (3 steps) to 61 s (4 steps) on 16 vCPUs, summing to 1.9 min."]}}